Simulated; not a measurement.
{"series": "Films of PtAg3 (space group Pm-3m) with diffuse faces", "what_changes": "the face and the current's direction", "about": "These values are gathered from the members' own records, and the series may have further members that aren't given here. A pair of members is compared in the methods that have both. The methods disagree on it if two put it in opposite orders, each by more than any stated margin, and it's otherwise too close to tell if one is within that margin. Signs are counted likewise. A percentage is null where the mean size is within the margin. Agreement between methods doesn't show that they're right.", "quantities": [{"quantity": "the resistivity at 10 nm and 295 K, in µΩ cm", "methods_and_checks": ["Plane-wave PAW DFT, on perfect crystals, each at its functional's own 0 K lattice. Each film or square line is a flawless single crystal at 295 K, with the bulk's bands, and with walls that are assumed to scatter every electron diffusely. Grain boundaries, liners, surface states and confinement are left out, so the narrowest widths only show that model's limit. It's solved in the relaxation-time approximation, in which each state takes the transport time of the nearest patch of the Fermi surface in the bulk's full Boltzmann solution for scattering by phonons. A mean is over 192 evenly spread orientations, as for long grains in series. This model passed its lab check on elemental metals' films. With diffuse faces the main method differed from 16 measured rises in resistivity of thin single-crystal films, of 6 elemental metals and nearly all from one laboratory, by 39% on average (12 too low), where our limit for passing is 50%, and gave about half of the one magnet's. It differed from 12 less certain values by a factor of 1.5 on average. An earlier study of this model missed a stricter limit on more films. Lines are unchecked. No compound has a firm check. The indices count a conventional cell whose a, b and c are 4.05, 4.05 and 4.05 Å."], "members": [{"member": "(001), with the current along [100]", "r²SCAN": 7.11, "PBEsol": 6.45, "RPBE": 8.15, "r²SCAN with spin–orbit coupling": 7.77}, {"member": "(001), with the current at right angles to [100]", "r²SCAN": 7.11, "PBEsol": 6.45, "RPBE": 8.15, "r²SCAN with spin–orbit coupling": 7.77}, {"member": "(110), with the current along [001]", "r²SCAN": 8.03, "PBEsol": 7.73, "RPBE": 8.83, "r²SCAN with spin–orbit coupling": 8.43}, {"member": "(110), with the current at right angles to [001]", "r²SCAN": 9.37, "PBEsol": 9.28, "RPBE": 10.4, "r²SCAN with spin–orbit coupling": 10.6}, {"member": "(111), with the current along [10-1]", "r²SCAN": 7.78, "PBEsol": 7.65, "RPBE": 8.8, "r²SCAN with spin–orbit coupling": 8.84}, {"member": "(111), with the current at right angles to [10-1]", "r²SCAN": 7.78, "PBEsol": 7.65, "RPBE": 8.8, "r²SCAN with spin–orbit coupling": 8.84}], "agreement": {"margin": 0.07, "all methods": {"on_each_member's_sign": {"agree": 6, "disagree": 0}, "on_each_pair's_order": {"agree": 11, "disagree": 2, "too_close_to_tell": 2}}, "PBEsol against r²SCAN": {"on_each_member's_sign": {"agree": 6, "disagree": 0}, "on_each_pair's_order": {"agree": 13, "disagree": 0, "too_close_to_tell": 2}, "mean_difference": -0.328, "mean_absolute_difference_as_percent_of_the_mean_size": 4.2, "mean_absolute_difference_in_changes_between_members_as_percent_of_their_mean_size": 32.8}, "RPBE against r²SCAN": {"on_each_member's_sign": {"agree": 6, "disagree": 0}, "on_each_pair's_order": {"agree": 11, "disagree": 0, "too_close_to_tell": 4}, "mean_difference": 0.992, "mean_absolute_difference_as_percent_of_the_mean_size": 12.6, "mean_absolute_difference_in_changes_between_members_as_percent_of_their_mean_size": 9.0}, "r²SCAN with spin–orbit coupling against r²SCAN": {"on_each_member's_sign": {"agree": 6, "disagree": 0}, "on_each_pair's_order": {"agree": 11, "disagree": 2, "too_close_to_tell": 2}, "mean_difference": 0.845, "mean_absolute_difference_as_percent_of_the_mean_size": 10.7, "mean_absolute_difference_in_changes_between_members_as_percent_of_their_mean_size": 40.9}}}]}